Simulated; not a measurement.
{"formula": "BaIr2Al2", "space_group": "P4/nmm", "property": "Mössbauer parameters", "of": {"nucleus": "193Ir"}, "method": {"name": "r²SCAN", "program": "dft", "known_error": "These runs use's own PAW data, which differ from the ground state's."}, "notes": ["Spin–orbit coupling is left out, which can move the gradients at and beside Ir. In our tests it moved some heavy elements' by next to nothing, and Bi's in Bi₂Se₃ by over half."], "values": {"sites": {"Ir1": {"isomer_shift_mm_per_s": 0.5, "quadrupole_splitting_mm_per_s": 4.86, "Vzz_1e21_V_per_m2": 31.5, "asymmetry": 0, "Vzz_axis": "along c"}, "Ir2": {"isomer_shift_mm_per_s": 1.65, "quadrupole_splitting_mm_per_s": -2.15, "Vzz_1e21_V_per_m2": -14.0, "asymmetry": 0, "Vzz_axis": "along c (towards a neighbouring Al)"}}, "mean_isomer_shift_mm_per_s": 1.07}, "structure": {"origin_choice": 2, "cell": {"a": 4.362, "c": 10.568}, "sites": [["Ba", "2c", 0.25, 0.25, 0.2421], ["Ir", "2a", 0.75, 0.25, 0], ["Ir", "2c", 0.25, 0.25, 0.6241], ["Al", "2b", 0.75, 0.25, 0.5], ["Al", "2c", 0.25, 0.25, 0.8874]], "relaxed_in": "r²SCAN", "starting_structure": "a guess, made by putting other elements into a known structure and scaling its cell"}, "ground_state": {"method": "r²SCAN", "program": "dft", "energy_above_hull_meV_per_atom": 166, "magnetic_order": "none"}, "notes_on_the_results": {"notes": ["The parameters are for atoms at rest. Velocities are for the γ ray of 73 keV. The splitting has the sign of eQVzz, for the ground level's tabulated quadrupole moment Q of +751 mb (Stone, IAEA, INDC(NDS)-0833, 2021). A site's number counts its element's sites in the structure's order.", "By Löwdin's projections in the DFT code, Ir1's d orbitals hold 8.22 electrons, and dxy + dx²−y² − (dxz + dyz)/2 − dz² is −0.21, with z along the axis of Vzz; Ir2's d orbitals hold 8.29 electrons, and dxy + dx²−y² − (dxz + dyz)/2 − dz² is +0.01, with z along the axis of Vzz. These counts move charge from anions to cations, so they compare only between sites with like neighbours, and to about 0.03 electron. A positive imbalance makes Vzz more positive, but uneven p orbitals, which aren't counted, often outweigh it.", "The isomer shift is against Ir metal, from the density at the nucleus by a straight line that is fitted to the measured shifts of 7 sites. So few sites make the known error itself unsure, and five of them are complex ions, which we calculated in salts of our own choice."]}, "run_times": {"this_property": ["r²SCAN single point with electric field gradients (10 atoms, 1,960 k-points): 2.3 min on 4 vCPUs (Intel Xeon).", "r²SCAN single point with electric field gradients on a coarser k-mesh as a check (10 atoms, 968 k-points): 36 s on 4 vCPUs (Intel Xeon).", "r²SCAN single point (10 atoms, 432 k-points): 17 s on 4 vCPUs (AMD EPYC).", "Together these used 13 vCPU-minutes."]}}